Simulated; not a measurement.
{"formula": "C8H20S2Si2", "space_group": "P-1", "property": "Bader charges", "method": {"name": "r²SCAN+rVV10, with Bader's analysis of the density", "program": "our DFT code", "known_error": "In our tests on over 100 crystals, our DFT code's and VASP's mean charges of an element differed by 0.01 e in the median, and by about 0.3 e at most, in perchlorates, where our DFT code's match a calculation with all the electrons."}, "notes": ["Sites are numbered by element in the order of the structure's list, and are given only where an element's atoms differ by 0.05 e or more.", "A Bader charge is not an oxidation state: in a salt it's usually smaller, and in an alloy it also counts how the atoms share the space.", "Our own script averages the atoms' charges, and gives any maximum of the density on a bond between two like atoms of a non-metal or metalloid to those atoms.", "The remaining notes are on the crystal's structure and ground state.", "In a crystal of molecules, the gap in r²SCAN+rVV10 was typically 35 to 45% narrower than by G₀W₀ in our tests."], "values": {"mean_charges_e": {"Si": 2.91, "C": -0.81, "H": 0.04, "S": -0.03}, "charges_of_unlike_sites_e": {"H1": 0.03, "H2": 0.03, "H3": 0.07, "H4": 0.03, "H5": 0.05, "H6": 0.03, "H7": 0.02, "H8": 0.03, "H9": 0.02, "H10": 0.03, "H11": 0.02, "H12": 0.05, "H13": 0.04, "H14": 0.06, "H15": 0.04, "H16": 0.03, "H17": 0.05, "H18": 0.02, "H19": 0.03, "H20": 0.03}, "mean_basin_volumes_Å3": {"Si": 4.6, "C": 13.4, "H": 7.0, "S": 26.8}}, "structure": {"cell": {"a": 6.534, "b": 9.775, "c": 10.569, "alpha": 98.57, "beta": 96.42, "gamma": 105.78}, "sites": [["Si", "2i", 0.1424, 0.4202, 0.2482], ["Si", "2i", 0.2412, 0.0051, 0.7523], ["C", "2i", 0.1105, 0.876, 0.595], ["C", "2i", 0.1328, 0.1634, 0.7786], ["C", "2i", 0.1614, 0.626, 0.7773], ["C", "2i", 0.2112, 0.9195, 0.901], ["C", "2i", 0.2418, 0.5777, 0.3856], ["C", "2i", 0.2519, 0.2719, 0.2954], ["C", "2i", 0.2393, 0.4634, 0.0955], ["C", "2i", 0.4687, 0.9324, 0.2641], ["H", "2i", 0.0322, 0.8651, 0.201], ["H", "2i", 0.0474, 0.894, 0.9239], ["H", "2i", 0.1445, 0.9418, 0.5198], ["H", "2i", 0.1377, 0.2175, 0.6951], ["H", "2i", 0.1962, 0.5284, 0.8016], ["H", "2i", 0.195, 0.7942, 0.5779], ["H", "2i", 0.2361, 0.2415, 0.8618], ["H", "2i", 0.173, 0.6647, 0.3684], ["H", "2i", 0.1956, 0.5438, 0.475], ["H", "2i", 0.2235, 0.6417, 0.687], ["H", "2i", 0.1506, 0.3782, 0.0132], ["H", "2i", 0.216, 0.5653, 0.0757], ["H", "2i", 0.2322, 0.182, 0.2157], ["H", "2i", 0.3107, 1.003, 0.9826], ["H", "2i", 0.4175, 0.6211, 0.4002], ["H", "2i", 0.3759, 0.8502, 0.1807], ["H", "2i", 0.4265, 0.3225, 0.3216], ["H", "2i", 0.4108, 0.4729, 0.1], ["H", "2i", 0.398, 0.0218, 0.2744], ["H", "2i", 0.4525, 0.8846, 0.3511], ["S", "2i", 0.1783, 0.2064, 0.4405], ["S", "2i", 0.3177, 0.7676, 0.9111]], "relaxed_in": "r²SCAN+rVV10", "starting_structure": "a measured one from the Crystallography Open Database"}, "ground_state": {"method": "r²SCAN+rVV10", "program": "our DFT code", "energy_above_hull_meV_per_atom": 124, "magnetic_order": "none"}, "notes_on_the_results": {"notes": ["The basins leave out 2% of the cell, where the density is under 0.001 electrons per bohr³."]}, "run_times": {"this_property": ["Our DFT code, r²SCAN+rVV10 single point with Bader charges (64 atoms, 72 k-points): 31 s on 16 vCPUs (AMD EPYC)."]}}